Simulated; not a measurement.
{"material": "Ti₅Si₃ on AlP(001)", "family": "semiconductors under one contact", "design": {"semiconductor": "AlP", "face": "(001)", "contact": "Ti5Si3"}, "name": "Ti₅Si₃ on AlP(001)", "semiconductor": "AlP", "semiconductor_face": "(001)", "contact": "Ti5Si3", "contact_structure": "Mn₅Si₃ type", "contact_space_group": "P6_3/mcm", "spin": "none, so any magnetic order is left out", "terminating_element": null, "segregated_element": null, "method": "Periodic cells of alternating semiconductor and contact, each with two interfaces and its own orientation of the contact, which takes the strain. The learned potential PET-MAD chose each cell's endings and arrangement. Our DFT code then relaxed all but the semiconductor's middle in r²SCAN (PAW, 480 eV). A barrier joins r²SCAN's Fermi level to the bulk's HSE06 band edges through the electrostatic potential in that middle, with spin–orbit coupling in the valence edge. It and the interface energy are means of the cell's two interfaces. The interface energy is against the bulk semiconductor and the strained contact, whose strain energy is the learned potential's, at the chemical potentials given, which are in the middle of any range that is left free, and against the pure element for any added atoms. That with no reservoir has each cell at the potentials that favour it least, of those that the two crystals allow. A relaxation has settled once its forces are under 0.12 eV/Å and the next step promises under 0.03 eV, or once they are under 0.35 eV/Å and two steps have gained under 0.03 eV.", "check_against_measurements": {"summary": "The calculated electron barriers were compared with 84 published values, for cleanly laid metals and a few silicides on 16 semiconductors, and their difference between two semiconductors under one contact was 0.42 eV off (root mean square), or 0.38 eV without two partly finished cases. Diamond, SiC, GaN and ZnO were then set aside, as their barriers had been 0.6 to 1.2 eV off in separate checks of changing the contact, and on the other eleven it was 0.30 eV off, against 0.58 eV for predicting none, with barriers that were 0.16 eV too low on average, and nearly 0.4 eV on ZnS, ZnTe and CdTe. The difference between two contacts on one III–V crystal was worse than predicting none, and so was that between two nitrides or other such compounds on Si or Ge. On Ge, counting a later comparison, six of the seven contacts that were calculated under 0.35 eV measure 0.49 to 0.60. The ordered alloys, InAs, GaSb, AlSb, AlP, BP, BAs, BeTe, CdSe, the polar faces of CdS, compound contacts on any of these but Si and Ge, hole barriers, interface energies and the effect of changing the face are unchecked.", "properties": {"electron barrier": {"bar": "missed, with an error in a change of 0.42 eV, against a bar of 0.40 and 1.50 for predicting no change, once two partly finished cases are counted", "least_change_taken_as_resolved": "0.45 eV"}}, "failed": {"a barrier's change between two contacts on one III–V crystal": "an error in a change of 0.22 eV, against a bar of 0.40 and 0.17 for predicting no change", "a barrier's change between two nitrides or other such compounds on Si or Ge": "an error in a change of 0.36 eV, against a bar of 0.40 and 0.26 for predicting no change"}}, "notes": ["every interface is clean and at 0 K; the search lets the outer 3 to 4 Å of each crystal mix, which for a reactive metal can take up most or all of the contact, as that may be only 11 Å thick", "the search is short and can miss the lowest arrangement, and the barriers have no image lowering or band bending", "the k-mesh is shifted to leave out the zone's centre, so states at a band's very edge aren't sampled; a negative barrier means that the Fermi level lies in the band, and its size is rough", "VASP supplied the band edges' small steps from the k-mesh to the true extrema, and the spin–orbit shift"], "caution": "Some of these results are doubtful; see the notes after them.", "electron_barrier_eV": 0.55, "hole_barrier_eV": 1.71, "hse06_band_gap_eV": 2.26, "interface_energy_J_per_m2": 0.77, "interface_energy_with_no_reservoir_J_per_m2": 1.9, "values_are": "means over the cells", "cells_without_a_result": 0, "barrier_standard_error_eV": 0.08, "barrier_standard_error_is": "from the 0.14 eV by which such a contact's cells usually scatter", "chemical_potentials_against_the_elements_eV": {"Al": -0.75, "P": -0.75, "Ti": -0.65, "Si": -1.08}, "cells": [{"contact_face": "(10-11)", "contact_strains_percent": [3.9, -5.9], "area_angstrom2": 59.9, "formula": "Al36P40Si21Ti41", "electron_barrier_eV": 0.6, "hole_barrier_eV": 1.66, "interface_energy_J_per_m2": 0.61, "rough_electron_barriers_at_the_semiconductors_upper_and_lower_faces_from_the_field_in_its_middle_eV": [0.69, 0.52], "k_mesh": [4, 4, 1], "largest_force_eV_per_angstrom": 0.112, "relaxation_settled": true, "thickest_mixed_layer_angstrom": 1.7, "contact_atoms": 62, "contact_atoms_over_3.6_angstrom_from_the_semiconductors": 38, "structure_from_the_learned_potential": {"lattice_angstrom": [[-7.738, 0.0, 0.0], [-3.869, -7.738, 0.0], [-0.887, -2.437, 41.168]], "species": ["Ti", "Si", "Si", "Ti", "Ti", "Ti", "Si", "Ti", "Si", "Ti", "Si", "Ti", "Ti", "Ti", "P", "P", "Ti", "P", "P", "Al", "Al", "Al", "Al", "P", "P", "P", "P", "Al", "Al", "Al", "Al", "P", "P", "P", "P", "Al", "Al", "Al", "Al", "P", "P", "P", "P", "Al", "Al", "Al", "Al", "P", "P", "P", "P", "Al", "Al", "Al", "Al", "P", "P", "P", "P", "Al", "Al", "Al", "Al", "P", "P", "P", "P", "Al", "Al", "Al", "Al", "P", "P", "P", "P", "Al", "Al", "Al", "Al", "P", "P", "P", "P", "Al", "Al", "Al", "Ti", "Al", "P", "Ti", "P", "Ti", "P", "P", "Ti", "Ti", "Ti", "Si", "Ti", "Si", "Ti", "Si", "Ti", "Ti", "Si", "Ti", "Ti", "Si", "Ti", "Si", "Ti", "Ti", "Si", "Ti", "Si", "Ti", "Ti", "Si", "Ti", "Ti", "Si", "Ti", "Ti", "Si", "Ti", "Si", "Ti", "Ti", "Si", "Ti", "Si", "Ti", "Ti", "Si", "Ti", "Ti", "Si", "Ti"], "cartesian_positions_angstrom": [[-6.95, -4.676, -17.164], [-9.626, -4.741, -16.997], [-7.241, -0.319, -16.704], [-8.805, -2.358, -16.666], [-4.018, -3.569, -16.094], [-5.844, -7.298, -16.089], [-6.46, -2.87, -15.575], [-4.942, -0.847, -15.414], [-8.003, -6.12, -15.263], [-10.558, -6.265, -15.043], [-2.637, -1.684, -14.675], [-8.957, -3.888, -14.427], [-5.869, -5.153, -14.281], [-7.803, -1.174, -14.197], [-3.615, -4.433, -13.756], [-5.698, -7.397, -13.226], [-4.828, -2.378, -13.258], [-9.656, -7.706, -13.144], [-6.998, -3.336, -13.139], [-7.645, -7.618, -11.794], [-11.56, -7.664, -11.629], [-3.049, -3.941, -11.48], [-8.258, -3.848, -11.255], [-3.921, -1.914, -10.494], [-3.807, -5.799, -10.233], [-7.686, -5.87, -10.208], [-7.784, -1.804, -10.179], [-5.791, -1.926, -8.937], [-2.006, -1.886, -8.921], [-5.756, -5.803, -8.872], [-9.634, -5.865, -8.842], [-1.948, -3.856, -7.57], [-5.789, -3.85, -7.552], [-5.83, -7.731, -7.509], [-5.783, -0.046, -7.493], [-0.005, -0.014, -6.15], [-3.868, 0.002, -6.124], [-7.744, -3.858, -6.171], [-3.863, -3.867, -6.157], [-3.869, -5.804, -4.788], [-7.738, -5.804, -4.788], [-7.738, -1.935, -4.788], [-3.869, -1.935, -4.788], [-5.804, -1.935, -3.42], [-1.935, -1.935, -3.42], [-5.804, -5.804, -3.42], [-9.673, -5.804, -3.42], [-5.804, 0.0, -2.052], [-1.935, 0.0, -2.052], [-5.804, -3.869, -2.052], [-1.935, -3.869, -2.052], [-3.869, -3.869, -0.684], [-7.738, -3.869, -0.684], [0.0, 0.0, -0.684], [-3.869, 0.0, -0.684], [-3.869, -1.935, 0.684], [-7.738, -1.935, 0.684], [-3.869, -5.804, 0.684], [-7.738, -5.804, 0.684], [-9.673, -5.804, 2.052], [-5.804, -5.804, 2.052], [-5.804, -1.935, 2.052], [-1.935, -1.935, 2.052], [-1.935, -3.869, 3.42], [-5.804, -3.869, 3.42], [-5.804, 0.0, 3.42], [-1.935, 0.0, 3.42], [-7.738, -7.738, 4.788], [-3.869, -7.738, 4.788], [-3.869, -3.869, 4.788], [-7.738, -3.869, 4.788], [-7.681, -5.798, 6.145], [-3.9, -5.815, 6.181], [-3.893, -1.946, 6.166], [-7.75, -1.92, 6.165], [-9.638, -5.826, 7.443], [-1.951, -1.888, 7.516], [-5.831, -1.907, 7.54], [-5.81, -5.798, 7.632], [-9.643, -3.872, 8.772], [-9.492, -7.716, 8.862], [-2.093, -0.041, 8.996], [-5.835, -3.795, 9.016], [-3.735, -7.024, 9.786], [-3.78, -4.357, 10.069], [-7.832, -4.458, 10.158], [-7.959, -7.551, 10.873], [-1.498, -0.353, 11.396], [-8.137, -2.551, 11.665], [-5.751, -3.433, 11.984], [-6.573, -5.843, 12.002], [-4.1, -5.834, 12.174], [-9.62, -6.576, 12.436], [-4.432, -1.52, 12.566], [-6.903, -0.818, 12.921], [-8.705, -4.539, 13.046], [-2.043, -1.878, 13.459], [-3.549, -3.959, 13.674], [-7.686, -7.269, 13.911], [-4.994, -7.355, 14.109], [-5.856, -4.937, 14.258], [-7.361, -2.923, 14.473], [-10.542, -6.259, 14.966], [-4.943, -2.143, 14.976], [-8.12, -5.442, 15.611], [-1.941, -3.388, 15.61], [-7.85, -1.075, 16.012], [-2.816, -1.033, 15.94], [-5.807, -6.422, 16.376], [-4.247, -4.411, 16.322], [-6.688, -3.661, 16.998], [-8.783, -7.712, 17.031], [-3.508, -6.98, 17.628], [-9.718, -4.938, 17.652], [-8.814, -2.59, 18.006], [-3.784, -2.584, 17.981], [-1.978, -0.235, 18.356], [-7.386, -5.922, 18.408], [-4.929, -5.182, 18.999], [-6.724, -1.496, 19.051], [-4.267, -0.768, 19.639], [-9.669, -6.454, 19.683], [-7.872, -4.098, 20.031], [-2.834, -4.101, 20.032], [-1.928, -1.749, 20.374], [-4.267, -7.437, 20.424], [-6.725, -6.704, 21.012], [-4.933, -3.026, 21.06], [-7.39, -2.27, 21.649], [-5.845, -0.223, 21.702], [-8.817, -5.602, 22.052], [-3.767, -5.633, 22.085], [-1.974, -3.262, 22.414], [-3.504, -1.227, 22.422], [-1.039, -0.48, 23.065], [-6.688, -4.541, 23.052], [-4.251, -3.79, 23.687], [-5.81, -1.788, 23.672]]}, "structure_relaxed_in_r2scan": {"lattice_angstrom": [[-7.738, 0.0, 0.0], [-3.869, -7.738, 0.0], [-0.874, -2.395, 41.152]], "species": ["Ti", "Si", "Si", "Ti", "Ti", "Ti", "Si", "Ti", "Si", "Ti", "Si", "Ti", "Ti", "Ti", "P", "P", "Ti", "P", "P", "Al", "Al", "Al", "Al", "P", "P", "P", "P", "Al", "Al", "Al", "Al", "P", "P", "P", "P", "Al", "Al", "Al", "Al", "P", "P", "P", "P", "Al", "Al", "Al", "Al", "P", "P", "P", "P", "Al", "Al", "Al", "Al", "P", "P", "P", "P", "Al", "Al", "Al", "Al", "P", "P", "P", "P", "Al", "Al", "Al", "Al", "P", "P", "P", "P", "Al", "Al", "Al", "Al", "P", "P", "P", "P", "Al", "Al", "Al", "Ti", "Al", "P", "Ti", "P", "Ti", "P", "P", "Ti", "Ti", "Ti", "Si", "Ti", "Si", "Ti", "Si", "Ti", "Ti", "Si", "Ti", "Ti", "Si", "Ti", "Si", "Ti", "Ti", "Si", "Ti", "Si", "Ti", "Ti", "Si", "Ti", "Ti", "Si", "Ti", "Ti", "Si", "Ti", "Si", "Ti", "Ti", "Si", "Ti", "Si", "Ti", "Ti", "Si", "Ti", "Ti", "Si", "Ti"], "cartesian_positions_angstrom": [[-6.976, -4.69, -17.19], [-9.638, -4.769, -17.012], [-7.263, -0.343, -16.694], [-8.81, -2.39, -16.69], [-4.028, -3.59, -16.135], [-5.871, -7.334, -16.089], [-6.474, -2.886, -15.588], [-4.955, -0.863, -15.417], [-7.999, -6.136, -15.28], [-10.543, -6.281, -15.035], [-2.659, -1.738, -14.711], [-8.944, -3.904, -14.496], [-5.87, -5.147, -14.268], [-7.832, -1.177, -14.212], [-3.595, -4.436, -13.764], [-5.673, -7.368, -13.205], [-4.856, -2.382, -13.268], [-9.635, -7.728, -13.134], [-7.019, -3.339, -13.15], [-7.645, -7.603, -11.81], [-11.546, -7.646, -11.653], [-3.07, -3.934, -11.485], [-8.261, -3.839, -11.247], [-3.913, -1.894, -10.484], [-3.803, -5.794, -10.23], [-7.684, -5.86, -10.207], [-7.78, -1.792, -10.188], [-5.79, -1.919, -8.946], [-2.005, -1.873, -8.929], [-5.753, -5.795, -8.88], [-9.63, -5.863, -8.852], [-1.939, -3.848, -7.571], [-5.785, -3.845, -7.55], [-5.823, -7.723, -7.506], [-5.783, -0.039, -7.496], [-0.002, -0.013, -6.157], [-3.866, 0.003, -6.132], [-7.74, -3.857, -6.179], [-3.857, -3.866, -6.165], [-3.869, -5.804, -4.788], [-7.738, -5.804, -4.788], [-7.738, -1.935, -4.788], [-3.869, -1.935, -4.788], [-5.804, -1.935, -3.42], [-1.935, -1.935, -3.42], [-5.804, -5.804, -3.42], [-9.673, -5.804, -3.42], [-5.804, 0.0, -2.052], [-1.935, 0.0, -2.052], [-5.804, -3.869, -2.052], [-1.935, -3.869, -2.052], [-3.869, -3.869, -0.684], [-7.738, -3.869, -0.684], [0.0, 0.0, -0.684], [-3.869, 0.0, -0.684], [-3.869, -1.935, 0.684], [-7.738, -1.935, 0.684], [-3.869, -5.804, 0.684], [-7.738, -5.804, 0.684], [-9.673, -5.804, 2.052], [-5.804, -5.804, 2.052], [-5.804, -1.935, 2.052], [-1.935, -1.935, 2.052], [-1.935, -3.869, 3.42], [-5.804, -3.869, 3.42], [-5.804, 0.0, 3.42], [-1.935, 0.0, 3.42], [-7.738, -7.738, 4.788], [-3.869, -7.738, 4.788], [-3.869, -3.869, 4.788], [-7.738, -3.869, 4.788], [-7.679, -5.8, 6.138], [-3.906, -5.813, 6.169], [-3.892, -1.942, 6.164], [-7.754, -1.92, 6.157], [-9.64, -5.826, 7.431], [-1.949, -1.894, 7.53], [-5.836, -1.899, 7.542], [-5.814, -5.807, 7.629], [-9.671, -3.891, 8.781], [-9.476, -7.699, 8.852], [-2.051, -0.04, 9.006], [-5.882, -3.809, 8.976], [-3.693, -7.047, 9.853], [-3.834, -4.32, 10.072], [-7.852, -4.446, 10.192], [-7.962, -7.569, 10.912], [-1.518, -0.325, 11.423], [-8.147, -2.53, 11.683], [-5.753, -3.449, 12.018], [-6.589, -5.824, 11.988], [-4.152, -5.812, 12.186], [-9.669, -6.584, 12.433], [-4.463, -1.501, 12.614], [-6.906, -0.838, 12.986], [-8.66, -4.566, 13.053], [-2.1, -1.909, 13.414], [-3.538, -3.973, 13.731], [-7.695, -7.253, 13.889], [-5.025, -7.411, 14.135], [-5.842, -4.978, 14.247], [-7.343, -2.964, 14.508], [-10.543, -6.299, 14.99], [-4.953, -2.137, 15.009], [-8.118, -5.436, 15.6], [-1.932, -3.382, 15.627], [-7.847, -1.098, 16.032], [-2.81, -1.024, 15.911], [-5.798, -6.428, 16.389], [-4.241, -4.412, 16.307], [-6.684, -3.688, 17.027], [-8.759, -7.703, 17.029], [-3.484, -6.991, 17.623], [-9.706, -4.952, 17.657], [-8.804, -2.609, 18.023], [-3.755, -2.582, 17.966], [-1.965, -0.248, 18.345], [-7.366, -5.932, 18.418], [-4.906, -5.197, 19.001], [-6.72, -1.491, 19.036], [-4.265, -0.766, 19.631], [-9.675, -6.458, 19.678], [-7.872, -4.099, 20.029], [-2.824, -4.098, 20.025], [-1.93, -1.748, 20.366], [-4.273, -7.443, 20.422], [-6.726, -6.71, 21.003], [-4.922, -3.012, 21.043], [-7.377, -2.255, 21.633], [-5.828, -0.217, 21.686], [-8.81, -5.588, 22.022], [-3.748, -5.623, 22.06], [-1.958, -3.249, 22.401], [-3.496, -1.228, 22.411], [-1.037, -0.479, 23.056], [-6.696, -4.51, 23.025], [-4.253, -3.78, 23.675], [-5.818, -1.773, 23.659]]}}, {"contact_face": "(10-10)", "contact_strains_percent": [3.9, 0.9], "area_angstrom2": 119.8, "formula": "Al64P72Si42Ti89", "electron_barrier_eV": 0.63, "hole_barrier_eV": 1.63, "interface_energy_J_per_m2": 1.0, "depth_of_the_deepest_atom_whose_bonding_differs_from_the_bulks_angstrom": 3.9, "k_mesh": [4, 2, 1], "largest_force_eV_per_angstrom": 0.112, "relaxation_settled": true, "thickest_mixed_layer_angstrom": 1.6, "contact_atoms": 131, "contact_atoms_over_3.6_angstrom_from_the_semiconductors": 89, "structure_from_the_learned_potential": {"lattice_angstrom": [[7.738, 0.0, 0.0], [0.0, 15.477, 0.0], [-3.834, 2.686, 40.405]], "species": ["Ti", "Ti", "Si", "Si", "Ti", "Ti", "Ti", "Si", "Si", "Si", "Si", "Ti", "Ti", "Ti", "Ti", "Ti", "Ti", "P", "Ti", "P", "P", "Ti", "Ti", "P", "P", "Ti", "P", "P", "Ti", "P", "Al", "Al", "Al", "Al", "Al", "Al", "P", "Al", "P", "P", "P", "P", "P", "P", "P", "Al", "Al", "Al", "Al", "Al", "Al", "Al", "Al", "Al", "P", "P", "P", "P", "P", "P", "P", "P", "Al", "Al", "Al", "Al", "Al", "Al", "Al", "Al", "P", "P", "P", "P", "P", "P", "P", "P", "Al", "Al", "Al", "Al", "Al", "Al", "Al", "Al", "P", "P", "P", "P", "P", "P", "P", "P", "Al", "Al", "Al", "Al", "Al", "Al", "Al", "Al", "P", "P", "P", "P", "P", "P", "P", "P", "Al", "Al", "Al", "Al", "Al", "Al", "Al", "Al", "P", "P", "P", "P", "P", "P", "P", "P", "Al", "Al", "Al", "Al", "Al", "Al", "Al", "Al", "P", "P", "P", "P", "P", "P", "P", "P", "Al", "Al", "Al", "Al", "Al", "Al", "Al", "Al", "Ti", "P", "P", "P", "P", "P", "P", "P", "P", "Ti", "Ti", "Ti", "Ti", "Ti", "Ti", "Ti", "Ti", "Ti", "Ti", "Ti", "Ti", "Ti", "Si", "Si", "Si", "Si", "Ti", "Ti", "Si", "Ti", "Ti", "Ti", "Si", "Ti", "Ti", "Ti", "Ti", "Ti", "Ti", "Ti", "Ti", "Ti", "Ti", "Ti", "Ti", "Si", "Si", "Si", "Si", "Si", "Si", "Si", "Si", "Si", "Si", "Si", "Si", "Ti", "Ti", "Ti", "Ti", "Ti", "Ti", "Ti", "Ti", "Ti", "Ti", "Ti", "Ti", "Si", "Si", "Si", "Si", "Si", "Si", "Ti", "Ti", "Ti", "Ti", "Ti", "Ti", "Ti", "Ti", "Ti", "Ti", "Ti", "Ti", "Ti", "Ti", "Ti", "Ti", "Ti", "Ti", "Si", "Si", "Si", "Si", "Si", "Si", "Si", "Si", "Si", "Si", "Si", "Si", "Ti", "Ti", "Ti", "Ti", "Ti", "Ti", "Ti", "Ti", "Ti", "Ti", "Ti", "Ti"], "cartesian_positions_angstrom": [[3.294, 4.296, -13.098], [7.385, 6.816, -13.133], [2.274, 12.112, -12.896], [0.583, 9.372, -13.104], [7.3, 1.703, -12.973], [3.279, 14.681, -12.947], [3.239, 9.533, -12.971], [2.343, 7.018, -13.125], [0.579, 4.201, -13.026], [0.557, 14.642, -12.856], [2.28, 1.744, -12.908], [7.365, 11.944, -12.685], [5.985, 9.023, -11.774], [4.342, 12.262, -11.472], [4.528, 6.585, -11.796], [4.328, 1.744, -11.26], [6.363, 4.271, -11.384], [0.296, 13.521, -10.582], [1.483, 3.125, -10.738], [3.863, 4.204, -10.754], [-0.296, 10.294, -10.53], [1.577, 5.656, -11.166], [1.435, 8.361, -10.947], [6.961, 6.756, -10.728], [6.963, 1.927, -10.58], [1.408, 15.886, -10.748], [3.904, 9.955, -10.582], [4.109, 14.665, -10.605], [1.788, 11.266, -10.431], [3.238, 6.973, -9.782], [6.035, 13.779, -9.156], [5.709, 9.785, -8.916], [5.349, 6.02, -8.999], [5.542, 1.964, -8.701], [2.912, 1.751, -8.831], [2.42, 13.525, -9.181], [1.958, 3.59, -7.521], [2.413, 9.307, -8.648], [1.733, 7.623, -7.195], [2.016, 15.338, -7.652], [2.0, 11.522, -7.692], [5.793, 11.793, -7.683], [5.802, 4.05, -7.599], [5.94, 15.475, -7.489], [5.688, 7.854, -7.525], [3.899, 11.633, -6.211], [3.944, -0.023, -6.185], [3.902, 3.873, -6.155], [3.802, 7.736, -6.082], [0.013, 11.615, -6.251], [0.114, -0.011, -6.158], [-0.016, 3.855, -6.174], [-0.222, 7.758, -6.037], [1.779, 5.661, -8.512], [3.869, 13.542, -4.788], [3.869, 1.935, -4.788], [3.869, 5.804, -4.788], [3.869, 9.673, -4.788], [0.0, 13.542, -4.788], [0.0, 1.935, -4.788], [0.0, 5.804, -4.788], [0.0, 9.673, -4.788], [5.804, 9.673, -3.42], [5.804, 13.542, -3.42], [5.804, 1.935, -3.42], [5.804, 5.804, -3.42], [1.935, 9.673, -3.42], [1.935, 13.542, -3.42], [1.935, 1.935, -3.42], [1.935, 5.804, -3.42], [5.804, 11.608, -2.052], [5.804, 0.0, -2.052], [5.804, 3.869, -2.052], [5.804, 7.738, -2.052], [1.935, 11.608, -2.052], [1.935, 0.0, -2.052], [1.935, 3.869, -2.052], [1.935, 7.738, -2.052], [0.0, 7.738, -0.684], [0.0, 11.608, -0.684], [0.0, 0.0, -0.684], [0.0, 3.869, -0.684], [3.869, 7.738, -0.684], [3.869, 11.608, -0.684], [3.869, 0.0, -0.684], [3.869, 3.869, -0.684], [0.0, 9.673, 0.684], [0.0, 13.542, 0.684], [0.0, 1.935, 0.684], [0.0, 5.804, 0.684], [3.869, 9.673, 0.684], [3.869, 13.542, 0.684], [3.869, 1.935, 0.684], [3.869, 5.804, 0.684], [1.935, 5.804, 2.052], [1.935, 9.673, 2.052], [1.935, 13.542, 2.052], [1.935, 1.935, 2.052], [5.804, 5.804, 2.052], [5.804, 9.673, 2.052], [5.804, 13.542, 2.052], [5.804, 1.935, 2.052], [1.935, 7.738, 3.42], [1.935, 11.608, 3.42], [1.935, 0.0, 3.42], [1.935, 3.869, 3.42], [5.804, 7.738, 3.42], [5.804, 11.608, 3.42], [5.804, 0.0, 3.42], [5.804, 3.869, 3.42], [3.869, 3.869, 4.788], [3.869, 7.738, 4.788], [3.869, 11.608, 4.788], [3.869, 0.0, 4.788], [7.738, 3.869, 4.788], [7.738, 7.738, 4.788], [7.738, 11.608, 4.788], [7.738, 0.0, 4.788], [3.877, 5.805, 6.116], [3.854, 9.678, 6.172], [3.789, 13.561, 6.187], [3.905, 1.919, 6.189], [7.78, 5.813, 6.121], [7.751, 9.674, 6.217], [7.692, 13.532, 6.175], [7.788, 1.923, 6.166], [5.83, 5.78, 7.424], [1.964, 5.905, 7.482], [5.736, 13.513, 7.517], [5.861, 1.854, 7.529], [5.772, 9.655, 7.542], [1.973, 1.979, 7.561], [1.848, 13.571, 7.584], [1.964, 9.679, 7.605], [5.95, 3.843, 8.742], [5.77, 7.657, 8.821], [2.055, 4.021, 8.851], [5.619, 11.614, 8.923], [5.787, 15.399, 8.95], [1.898, 11.642, 9.018], [1.73, 0.047, 9.034], [2.058, 7.72, 9.007], [7.723, 7.694, 10.117], [7.588, 11.51, 10.193], [3.771, 15.351, 10.204], [4.139, 4.261, 10.229], [4.014, 7.083, 10.358], [3.77, 11.624, 10.531], [7.553, 15.333, 10.603], [6.936, 4.416, 10.809], [1.579, 2.821, 10.805], [3.807, 1.965, 11.218], [7.197, 9.567, 11.354], [7.623, 6.59, 12.227], [7.599, 1.782, 12.297], [3.175, 9.605, 12.294], [2.944, 14.642, 12.433], [0.107, 12.354, 12.422], [2.813, 4.432, 12.453], [5.124, 5.676, 12.521], [5.373, 13.448, 12.533], [5.276, 0.532, 12.662], [5.432, 8.292, 12.646], [5.494, 10.891, 12.685], [5.273, 3.118, 12.763], [2.608, 12.16, 13.096], [0.428, 4.263, 13.116], [2.48, 6.994, 13.135], [0.505, 14.759, 13.198], [2.354, 1.774, 13.319], [0.774, 9.684, 13.394], [7.243, 6.994, 14.694], [6.199, 14.7, 14.746], [4.508, 6.97, 14.722], [4.548, 12.206, 14.738], [6.18, 4.472, 14.754], [7.155, 1.818, 14.763], [3.606, 9.604, 14.747], [6.303, 9.556, 14.758], [3.529, 14.715, 14.787], [7.232, 12.144, 14.776], [3.476, 4.402, 14.791], [4.456, 1.795, 14.813], [2.419, 7.025, 16.246], [2.426, 12.144, 16.241], [2.405, 1.824, 16.354], [0.545, 4.404, 16.28], [0.571, 9.584, 16.346], [0.549, 14.746, 16.296], [5.35, 5.71, 16.888], [5.375, 10.869, 16.867], [5.357, 0.537, 16.91], [5.365, 8.287, 16.861], [5.366, 13.447, 16.906], [5.345, 3.127, 16.883], [7.699, 6.985, 17.202], [7.707, 12.168, 17.25], [7.677, 1.838, 17.249], [3.01, 4.422, 17.258], [3.038, 9.587, 17.228], [3.019, 14.723, 17.263], [6.892, 4.411, 18.589], [6.89, 9.58, 18.588], [6.897, 14.737, 18.619], [3.808, 7.006, 18.573], [3.815, 12.152, 18.579], [3.821, 1.839, 18.628], [1.483, 8.289, 18.935], [1.493, 13.453, 18.975], [1.477, 3.121, 18.968], [1.481, 5.703, 18.951], [1.489, 10.87, 18.951], [1.484, 0.549, 18.973], [6.283, 6.997, 19.497], [6.282, 12.149, 19.531], [6.288, 1.837, 19.549], [4.43, 4.426, 19.54], [4.431, 9.577, 19.515], [4.428, 14.732, 19.56], [0.61, 6.985, 21.06], [0.62, 12.174, 21.088], [0.619, 1.826, 21.113], [2.348, 4.405, 21.088], [2.353, 9.584, 21.062], [2.344, 14.746, 21.117], [7.366, 4.404, 21.085], [7.378, 9.576, 21.059], [7.359, 14.74, 21.124], [3.33, 6.988, 21.066], [3.334, 12.168, 21.07], [3.341, 1.83, 21.126], [6.261, 6.968, 22.597], [6.28, 12.176, 22.634], [6.271, 1.834, 22.676], [4.414, 4.397, 22.662], [4.444, 9.574, 22.58], [4.39, 14.747, 22.721], [1.48, 5.693, 23.196], [1.471, 10.874, 23.2], [1.489, 0.549, 23.275], [1.481, 8.279, 23.163], [1.487, 13.464, 23.252], [1.477, 3.119, 23.234], [3.802, 6.987, 23.56], [3.814, 12.167, 23.543], [3.806, 1.842, 23.63], [6.89, 4.402, 23.579], [6.894, 9.542, 23.526], [6.876, 14.765, 23.633], [2.992, 4.411, 24.95], [3.039, 9.548, 24.831], [2.994, 14.745, 25.084], [7.679, 6.997, 24.859], [7.676, 12.188, 24.937], [7.675, 1.837, 24.978], [5.343, 8.265, 25.274], [5.339, 13.461, 25.324], [5.343, 3.134, 25.329], [5.354, 5.679, 25.265], [5.362, 10.866, 25.163], [5.313, 0.572, 25.407], [2.381, 7.004, 25.871], [2.433, 12.114, 25.801], [2.406, 1.836, 25.931], [0.524, 4.424, 25.9], [0.59, 9.614, 25.771], [0.518, 14.731, 25.958]]}, "structure_relaxed_in_r2scan": {"lattice_angstrom": [[7.738, 0.0, 0.0], [0.0, 15.477, 0.0], [-3.835, 2.711, 40.408]], "species": ["Ti", "Ti", "Si", "Si", "Ti", "Ti", "Ti", "Si", "Si", "Si", "Si", "Ti", "Ti", "Ti", "Ti", "Ti", "Ti", "P", "Ti", "P", "P", "Ti", "Ti", "P", "P", "Ti", "P", "P", "Ti", "P", "Al", "Al", "Al", "Al", "Al", "Al", "P", "Al", "P", "P", "P", "P", "P", "P", "P", "Al", "Al", "Al", "Al", "Al", "Al", "Al", "Al", "Al", "P", "P", "P", "P", "P", "P", "P", "P", "Al", "Al", "Al", "Al", "Al", "Al", "Al", "Al", "P", "P", "P", "P", "P", "P", "P", "P", "Al", "Al", "Al", "Al", "Al", "Al", "Al", "Al", "P", "P", "P", "P", "P", "P", "P", "P", "Al", "Al", "Al", "Al", "Al", "Al", "Al", "Al", "P", "P", "P", "P", "P", "P", "P", "P", "Al", "Al", "Al", "Al", "Al", "Al", "Al", "Al", "P", "P", "P", "P", "P", "P", "P", "P", "Al", "Al", "Al", "Al", "Al", "Al", "Al", "Al", "P", "P", "P", "P", "P", "P", "P", "P", "Al", "Al", "Al", "Al", "Al", "Al", "Al", "Al", "Ti", "P", "P", "P", "P", "P", "P", "P", "P", "Ti", "Ti", "Ti", "Ti", "Ti", "Ti", "Ti", "Ti", "Ti", "Ti", "Ti", "Ti", "Ti", "Si", "Si", "Si", "Si", "Ti", "Ti", "Si", "Ti", "Ti", "Ti", "Si", "Ti", "Ti", "Ti", "Ti", "Ti", "Ti", "Ti", "Ti", "Ti", "Ti", "Ti", "Ti", "Si", "Si", "Si", "Si", "Si", "Si", "Si", "Si", "Si", "Si", "Si", "Si", "Ti", "Ti", "Ti", "Ti", "Ti", "Ti", "Ti", "Ti", "Ti", "Ti", "Ti", "Ti", "Si", "Si", "Si", "Si", "Si", "Si", "Ti", "Ti", "Ti", "Ti", "Ti", "Ti", "Ti", "Ti", "Ti", "Ti", "Ti", "Ti", "Ti", "Ti", "Ti", "Ti", "Ti", "Ti", "Si", "Si", "Si", "Si", "Si", "Si", "Si", "Si", "Si", "Si", "Si", "Si", "Ti", "Ti", "Ti", "Ti", "Ti", "Ti", "Ti", "Ti", "Ti", "Ti", "Ti", "Ti"], "cartesian_positions_angstrom": [[3.284, 4.286, -13.09], [7.376, 6.77, -13.131], [2.3, 12.108, -12.9], [0.574, 9.3, -13.112], [7.31, 1.663, -12.96], [3.301, 14.67, -12.95], [3.216, 9.548, -12.951], [2.355, 7.041, -13.125], [0.573, 4.165, -13.0], [0.583, 14.609, -12.854], [2.289, 1.742, -12.895], [7.387, 11.896, -12.7], [5.985, 9.071, -11.804], [4.326, 12.281, -11.434], [4.504, 6.609, -11.752], [4.374, 1.755, -11.297], [6.397, 4.274, -11.294], [0.272, 13.522, -10.559], [1.503, 3.152, -10.677], [3.888, 4.21, -10.774], [-0.287, 10.283, -10.487], [1.586, 5.67, -11.191], [1.434, 8.373, -10.942], [6.953, 6.774, -10.75], [6.994, 1.924, -10.556], [1.369, 15.858, -10.772], [3.895, 9.968, -10.569], [4.067, 14.719, -10.58], [1.788, 11.274, -10.461], [3.231, 6.966, -9.736], [6.031, 13.824, -9.148], [5.673, 9.799, -8.923], [5.363, 6.059, -9.005], [5.547, 2.004, -8.699], [2.906, 1.732, -8.84], [2.376, 13.525, -9.202], [1.972, 3.573, -7.51], [2.386, 9.32, -8.624], [1.732, 7.583, -7.215], [2.027, 15.322, -7.642], [1.999, 11.52, -7.681], [5.792, 11.812, -7.692], [5.819, 4.082, -7.599], [5.933, 15.501, -7.477], [5.684, 7.873, -7.509], [3.899, 11.633, -6.227], [3.939, -0.032, -6.182], [3.91, 3.878, -6.169], [3.793, 7.735, -6.091], [0.01, 11.613, -6.264], [0.123, -0.005, -6.164], [-0.004, 3.853, -6.181], [-0.214, 7.761, -6.047], [1.688, 5.597, -8.586], [3.869, 13.542, -4.788], [3.869, 1.935, -4.788], [3.869, 5.804, -4.788], [3.869, 9.673, -4.788], [0.0, 13.542, -4.788], [0.0, 1.935, -4.788], [0.0, 5.804, -4.788], [0.0, 9.673, -4.788], [5.804, 9.673, -3.42], [5.804, 13.542, -3.42], [5.804, 1.935, -3.42], [5.804, 5.804, -3.42], [1.935, 9.673, -3.42], [1.935, 13.542, -3.42], [1.935, 1.935, -3.42], [1.935, 5.804, -3.42], [5.804, 11.608, -2.052], [5.804, 0.0, -2.052], [5.804, 3.869, -2.052], [5.804, 7.738, -2.052], [1.935, 11.608, -2.052], [1.935, 0.0, -2.052], [1.935, 3.869, -2.052], [1.935, 7.738, -2.052], [0.0, 7.738, -0.684], [0.0, 11.608, -0.684], [0.0, 0.0, -0.684], [0.0, 3.869, -0.684], [3.869, 7.738, -0.684], [3.869, 11.608, -0.684], [3.869, 0.0, -0.684], [3.869, 3.869, -0.684], [0.0, 9.673, 0.684], [0.0, 13.542, 0.684], [0.0, 1.935, 0.684], [0.0, 5.804, 0.684], [3.869, 9.673, 0.684], [3.869, 13.542, 0.684], [3.869, 1.935, 0.684], [3.869, 5.804, 0.684], [1.935, 5.804, 2.052], [1.935, 9.673, 2.052], [1.935, 13.542, 2.052], [1.935, 1.935, 2.052], [5.804, 5.804, 2.052], [5.804, 9.673, 2.052], [5.804, 13.542, 2.052], [5.804, 1.935, 2.052], [1.935, 7.738, 3.42], [1.935, 11.608, 3.42], [1.935, 0.0, 3.42], [1.935, 3.869, 3.42], [5.804, 7.738, 3.42], [5.804, 11.608, 3.42], [5.804, 0.0, 3.42], [5.804, 3.869, 3.42], [3.869, 3.869, 4.788], [3.869, 7.738, 4.788], [3.869, 11.608, 4.788], [3.869, 0.0, 4.788], [7.738, 3.869, 4.788], [7.738, 7.738, 4.788], [7.738, 11.608, 4.788], [7.738, 0.0, 4.788], [3.87, 5.807, 6.114], [3.857, 9.678, 6.167], [3.792, 13.56, 6.18], [3.893, 1.922, 6.185], [7.774, 5.816, 6.117], [7.757, 9.675, 6.204], [7.691, 13.534, 6.165], [7.779, 1.921, 6.165], [5.826, 5.787, 7.432], [1.956, 5.91, 7.488], [5.741, 13.529, 7.517], [5.852, 1.861, 7.539], [5.783, 9.655, 7.543], [1.962, 1.984, 7.572], [1.849, 13.569, 7.576], [1.965, 9.682, 7.603], [5.9, 3.857, 8.754], [5.776, 7.66, 8.826], [2.011, 4.021, 8.838], [5.649, 11.627, 8.903], [5.787, 15.405, 8.962], [1.895, 11.646, 9.0], [1.75, 0.037, 9.01], [2.055, 7.73, 8.997], [7.738, 7.683, 10.151], [7.601, 11.534, 10.234], [3.764, 15.319, 10.239], [4.1, 4.265, 10.245], [3.996, 7.099, 10.376], [3.783, 11.682, 10.485], [7.594, 15.39, 10.587], [6.913, 4.367, 10.821], [1.607, 2.846, 10.838], [3.823, 1.96, 11.217], [7.087, 9.567, 11.299], [7.621, 6.558, 12.221], [7.619, 1.804, 12.303], [3.139, 9.613, 12.308], [2.921, 14.628, 12.446], [0.1, 12.383, 12.421], [2.793, 4.456, 12.445], [5.096, 5.666, 12.503], [5.353, 13.436, 12.542], [5.301, 0.538, 12.647], [5.42, 8.281, 12.668], [5.462, 10.884, 12.679], [5.257, 3.109, 12.791], [2.594, 12.128, 13.093], [0.417, 4.254, 13.127], [2.47, 7.013, 13.153], [0.518, 14.773, 13.214], [2.36, 1.757, 13.335], [0.731, 9.712, 13.33], [7.212, 7.021, 14.672], [6.204, 14.693, 14.743], [4.501, 6.941, 14.723], [4.528, 12.194, 14.739], [6.188, 4.496, 14.746], [7.17, 1.81, 14.764], [3.603, 9.578, 14.74], [6.304, 9.571, 14.757], [3.547, 14.711, 14.78], [7.193, 12.128, 14.764], [3.502, 4.374, 14.778], [4.464, 1.769, 14.816], [2.435, 7.01, 16.264], [2.427, 12.139, 16.25], [2.411, 1.811, 16.348], [0.546, 4.397, 16.284], [0.587, 9.579, 16.31], [0.537, 14.74, 16.302], [5.357, 5.702, 16.88], [5.367, 10.868, 16.859], [5.36, 0.526, 16.909], [5.363, 8.281, 16.85], [5.359, 13.44, 16.901], [5.354, 3.121, 16.866], [7.706, 6.983, 17.19], [7.707, 12.16, 17.242], [7.685, 1.833, 17.248], [3.013, 4.411, 17.251], [3.034, 9.581, 17.216], [3.011, 14.712, 17.257], [6.888, 4.4, 18.588], [6.883, 9.575, 18.585], [6.892, 14.726, 18.621], [3.824, 6.994, 18.582], [3.818, 12.146, 18.584], [3.826, 1.838, 18.624], [1.487, 8.279, 18.925], [1.491, 13.444, 18.969], [1.48, 3.118, 18.969], [1.482, 5.697, 18.94], [1.489, 10.865, 18.945], [1.485, 0.542, 18.977], [6.296, 6.994, 19.487], [6.286, 12.144, 19.521], [6.289, 1.832, 19.54], [4.426, 4.416, 19.53], [4.424, 9.567, 19.5], [4.423, 14.728, 19.55], [0.61, 6.981, 21.06], [0.612, 12.167, 21.089], [0.605, 1.826, 21.112], [2.357, 4.404, 21.088], [2.361, 9.574, 21.061], [2.351, 14.738, 21.115], [7.385, 4.402, 21.082], [7.402, 9.574, 21.058], [7.379, 14.741, 21.123], [3.313, 6.985, 21.068], [3.311, 12.162, 21.07], [3.318, 1.825, 21.12], [6.278, 6.972, 22.612], [6.296, 12.166, 22.649], [6.278, 1.836, 22.68], [4.407, 4.4, 22.668], [4.435, 9.575, 22.593], [4.388, 14.74, 22.716], [1.486, 5.692, 23.206], [1.468, 10.868, 23.206], [1.486, 0.546, 23.274], [1.49, 8.273, 23.167], [1.485, 13.458, 23.254], [1.472, 3.117, 23.241], [3.818, 6.998, 23.564], [3.828, 12.162, 23.54], [3.812, 1.841, 23.628], [6.881, 4.41, 23.573], [6.886, 9.512, 23.526], [6.867, 14.762, 23.631], [2.986, 4.409, 24.964], [3.04, 9.534, 24.841], [3.0, 14.742, 25.082], [7.682, 7.005, 24.868], [7.687, 12.186, 24.951], [7.674, 1.827, 24.978], [5.353, 8.253, 25.309], [5.341, 13.462, 25.352], [5.349, 3.142, 25.323], [5.347, 5.678, 25.279], [5.372, 10.858, 25.151], [5.314, 0.579, 25.419], [2.386, 6.994, 25.87], [2.429, 12.1, 25.792], [2.409, 1.85, 25.926], [0.515, 4.424, 25.88], [0.608, 9.594, 25.781], [0.526, 14.732, 25.946]]}}, {"contact_face": "(11-21)", "contact_strains_percent": [-3.2, -5.1], "area_angstrom2": 74.9, "formula": "Al40P45Si24Ti52", "electron_barrier_eV": 0.42, "hole_barrier_eV": 1.84, "interface_energy_J_per_m2": 0.7, "rough_electron_barriers_at_the_semiconductors_upper_and_lower_faces_from_the_field_in_its_middle_eV": [0.31, 0.54], "depth_of_the_deepest_atom_whose_bonding_differs_from_the_bulks_angstrom": 4.2, "k_mesh": [4, 4, 1], "largest_force_eV_per_angstrom": 0.067, "relaxation_settled": true, "thickest_mixed_layer_angstrom": 2.1, "contact_atoms": 76, "contact_atoms_over_3.6_angstrom_from_the_semiconductors": 43, "structure_from_the_learned_potential": {"lattice_angstrom": [[3.869, 7.738, 0.0], [-7.738, 3.869, 0.0], [0.025, 2.817, 37.373]], "species": ["Ti", "Si", "Si", "Si", "Ti", "Ti", "Si", "Si", "Si", "Ti", "Ti", "Ti", "Ti", "Ti", "P", "Ti", "Ti", "Ti", "P", "P", "P", "Ti", "P", "Ti", "Al", "Al", "Al", "Al", "Al", "P", "P", "P", "P", "P", "Al", "Al", "Al", "Al", "Al", "P", "P", "P", "P", "P", "Al", "Al", "Al", "Al", "Al", "P", "P", "P", "P", "P", "Al", "Al", "Al", "Al", "Al", "P", "P", "P", "P", "P", "Al", "Al", "Al", "Al", "Al", "P", "P", "P", "P", "P", "Al", "Al", "Al", "Al", "Al", "P", "P", "P", "P", "P", "Al", "Al", "Al", "Al", "Al", "P", "P", "P", "P", "P", "Al", "Al", "Al", "Al", "Al", "Ti", "Ti", "P", "P", "P", "P", "P", "Ti", "Ti", "Ti", "Ti", "Ti", "Ti", "Ti", "Ti", "Si", "Si", "Si", "Ti", "Ti", "Si", "Si", "Si", "Ti", "Ti", "Ti", "Ti", "Ti", "Ti", "Ti", "Ti", "Si", "Si", "Si", "Ti", "Ti", "Si", "Si", "Si", "Ti", "Ti", "Ti", "Ti", "Ti", "Ti", "Ti", "Ti", "Si", "Si", "Si", "Ti", "Ti", "Si", "Si", "Si", "Ti", "Ti", "Ti", "Ti", "Ti", "Ti", "Ti"], "cartesian_positions_angstrom": [[-3.464, 3.374, -14.063], [-1.992, 10.429, -13.651], [-1.123, 4.261, -13.625], [1.226, 8.635, -13.312], [3.641, 7.844, -13.277], [-0.2, 6.544, -13.25], [2.202, 5.758, -13.095], [0.743, 2.51, -12.982], [-2.388, 7.881, -12.815], [-4.714, 7.197, -12.64], [-5.537, 4.436, -11.872], [-2.426, 5.452, -11.72], [-1.396, 2.337, -11.639], [-0.565, 9.119, -11.448], [-3.453, 3.43, -11.564], [-3.577, 9.732, -11.443], [0.585, 4.622, -11.429], [1.743, 7.345, -11.034], [-0.557, 6.77, -10.774], [0.087, 0.449, -10.773], [-4.619, 6.162, -10.46], [-2.78, 7.541, -9.985], [-0.227, 3.168, -9.669], [-3.847, 4.144, -9.271], [-2.283, 1.824, -9.06], [-1.876, 9.798, -9.07], [2.664, 5.562, -9.061], [-1.379, 5.355, -9.019], [-6.143, 6.003, -8.665], [1.975, 7.612, -7.74], [-1.864, 7.624, -7.634], [-5.822, 3.916, -7.548], [-2.115, 3.721, -7.436], [2.026, 3.993, -7.357], [0.065, 7.705, -6.252], [-3.977, 3.881, -6.046], [-3.744, 7.721, -6.131], [-0.069, -0.001, -6.191], [-0.015, 3.887, -6.144], [0.0, 9.673, -4.788], [-3.869, 5.804, -4.788], [-3.869, 9.673, -4.788], [0.0, 1.935, -4.788], [0.0, 5.804, -4.788], [1.935, 5.804, -3.42], [-1.935, 1.935, -3.42], [-1.935, 5.804, -3.42], [-1.935, 9.673, -3.42], [-5.804, 5.804, -3.42], [1.935, 7.738, -2.052], [-1.935, 3.869, -2.052], [-1.935, 7.738, -2.052], [-5.804, 3.869, -2.052], [1.935, 3.869, -2.052], [-3.869, 7.738, -0.684], [0.0, 0.0, -0.684], [0.0, 3.869, -0.684], [0.0, 7.738, -0.684], [-3.869, 3.869, -0.684], [-3.869, 9.673, 0.684], [0.0, 1.935, 0.684], [0.0, 5.804, 0.684], [-3.869, 1.935, 0.684], [-3.869, 5.804, 0.684], [-1.935, 5.804, 2.052], [-1.935, 9.673, 2.052], [-5.804, 5.804, 2.052], [1.935, 5.804, 2.052], [-1.935, 1.935, 2.052], [-1.935, 7.738, 3.42], [-5.804, 3.869, 3.42], [1.935, 3.869, 3.42], [1.935, 7.738, 3.42], [-1.935, 3.869, 3.42], [0.0, 3.869, 4.788], [0.0, 7.738, 4.788], [-3.869, 3.869, 4.788], [-3.869, 7.738, 4.788], [0.0, 0.0, 4.788], [-0.009, 5.803, 6.207], [-3.894, 1.933, 6.143], [-3.833, 5.812, 6.169], [-3.902, 9.674, 6.186], [0.023, 1.928, 6.16], [-1.944, 1.946, 7.456], [-5.764, 5.731, 7.499], [-1.951, 9.729, 7.509], [-1.939, 5.884, 7.585], [1.919, 5.722, 7.577], [1.895, 7.747, 8.792], [-1.954, 3.868, 8.821], [-5.58, 3.864, 8.949], [-5.765, 7.564, 8.992], [-2.006, 7.903, 9.01], [-0.072, 3.799, 10.187], [0.042, 7.868, 10.243], [-3.906, 7.771, 10.456], [-3.468, 3.851, 10.635], [3.07, 7.869, 10.814], [-2.207, 10.12, 10.854], [-5.85, 5.395, 10.844], [-0.04, 5.82, 11.261], [-4.448, 9.559, 12.016], [-3.681, 6.019, 12.064], [0.203, 2.599, 12.281], [-0.601, 8.952, 12.344], [-2.143, 1.96, 12.619], [-1.283, 4.751, 12.988], [-4.511, 3.645, 13.047], [1.219, 6.851, 13.092], [-7.451, 3.991, 13.171], [-5.548, 7.575, 13.275], [-2.692, 8.609, 13.474], [-3.383, 6.006, 14.561], [-1.038, 6.771, 14.521], [-5.736, 5.244, 14.594], [-2.586, 3.489, 14.736], [-0.172, 2.74, 14.784], [-0.137, 9.154, 14.793], [2.286, 8.349, 14.824], [0.819, 5.025, 15.076], [-2.264, 10.446, 15.198], [-4.623, 9.753, 15.647], [-2.361, 7.877, 16.398], [-5.33, 6.941, 16.375], [0.57, 7.244, 16.387], [-7.309, 4.639, 16.415], [-4.296, 4.054, 16.5], [-1.452, 4.971, 16.458], [-2.074, 2.074, 17.012], [0.109, 3.035, 17.49], [-0.531, 9.277, 17.479], [2.616, 7.336, 17.87], [1.122, 5.299, 17.871], [-2.694, 10.492, 17.916], [-4.194, 8.458, 18.033], [-0.996, 6.568, 18.405], [-5.637, 5.046, 18.416], [-3.387, 6.022, 18.758], [-1.188, 4.027, 19.443], [-3.96, 3.108, 19.445], [-6.005, 7.318, 19.478], [-2.062, 8.623, 19.474], [0.845, 8.053, 19.513], [-0.26, 1.221, 19.523], [-4.684, 9.92, 20.172], [-6.318, 3.159, 20.564], [0.672, 5.51, 20.525], [-3.87, 7.494, 20.918], [-5.365, 5.445, 21.049], [-1.457, 6.757, 21.046], [-2.955, 4.707, 21.106], [0.217, 2.793, 21.481], [-0.47, 9.034, 21.483], [-2.12, 2.225, 21.926], [-7.647, 4.117, 22.528], [1.178, 7.101, 22.47], [-4.691, 3.561, 22.59], [-0.874, 4.838, 22.545], [-5.668, 8.109, 22.553], [-2.8, 9.054, 22.629]]}, "structure_relaxed_in_r2scan": {"lattice_angstrom": [[3.869, 7.738, 0.0], [-7.738, 3.869, 0.0], [-0.103, 2.821, 37.276]], "species": ["Ti", "Si", "Si", "Si", "Ti", "Ti", "Si", "Si", "Si", "Ti", "Ti", "Ti", "Ti", "Ti", "P", "Ti", "Ti", "Ti", "P", "P", "P", "Ti", "P", "Ti", "Al", "Al", "Al", "Al", "Al", "P", "P", "P", "P", "P", "Al", "Al", "Al", "Al", "Al", "P", "P", "P", "P", "P", "Al", "Al", "Al", "Al", "Al", "P", "P", "P", "P", "P", "Al", "Al", "Al", "Al", "Al", "P", "P", "P", "P", "P", "Al", "Al", "Al", "Al", "Al", "P", "P", "P", "P", "P", "Al", "Al", "Al", "Al", "Al", "P", "P", "P", "P", "P", "Al", "Al", "Al", "Al", "Al", "P", "P", "P", "P", "P", "Al", "Al", "Al", "Al", "Al", "Ti", "Ti", "P", "P", "P", "P", "P", "Ti", "Ti", "Ti", "Ti", "Ti", "Ti", "Ti", "Ti", "Si", "Si", "Si", "Ti", "Ti", "Si", "Si", "Si", "Ti", "Ti", "Ti", "Ti", "Ti", "Ti", "Ti", "Ti", "Si", "Si", "Si", "Ti", "Ti", "Si", "Si", "Si", "Ti", "Ti", "Ti", "Ti", "Ti", "Ti", "Ti", "Ti", "Si", "Si", "Si", "Ti", "Ti", "Si", "Si", "Si", "Ti", "Ti", "Ti", "Ti", "Ti", "Ti", "Ti"], "cartesian_positions_angstrom": [[-3.329, 3.369, -13.89], [-1.835, 10.366, -13.508], [-0.976, 4.22, -13.563], [1.363, 8.568, -13.254], [3.804, 7.853, -13.193], [-0.094, 6.522, -13.204], [2.323, 5.794, -13.089], [0.871, 2.518, -12.987], [-2.266, 7.901, -12.804], [-4.594, 7.217, -12.707], [-5.409, 4.447, -11.788], [-2.358, 5.465, -11.767], [-1.256, 2.317, -11.684], [-0.436, 9.105, -11.439], [-3.296, 3.437, -11.244], [-3.501, 9.682, -11.389], [0.782, 4.593, -11.438], [1.84, 7.34, -10.954], [-0.453, 6.722, -10.722], [0.198, 0.421, -10.652], [-4.57, 6.306, -10.461], [-2.627, 7.514, -9.965], [-0.308, 3.32, -9.671], [-3.9, 4.347, -9.111], [-2.373, 1.903, -9.137], [-1.825, 9.818, -9.032], [2.644, 5.523, -9.045], [-1.32, 5.426, -8.876], [-6.314, 5.893, -8.861], [1.948, 7.648, -7.776], [-1.862, 7.662, -7.57], [-5.877, 3.913, -7.525], [-2.129, 3.743, -7.403], [1.989, 3.876, -7.433], [0.084, 7.707, -6.247], [-4.019, 3.884, -6.045], [-3.806, 7.72, -6.156], [-0.119, 0.007, -6.208], [-0.01, 3.887, -6.161], [0.0, 9.673, -4.788], [-3.869, 5.804, -4.788], [-3.869, 9.673, -4.788], [0.0, 1.935, -4.788], [0.0, 5.804, -4.788], [1.935, 5.804, -3.42], [-1.935, 1.935, -3.42], [-1.935, 5.804, -3.42], [-1.935, 9.673, -3.42], [-5.804, 5.804, -3.42], [1.935, 7.738, -2.052], [-1.935, 3.869, -2.052], [-1.935, 7.738, -2.052], [-5.804, 3.869, -2.052], [1.935, 3.869, -2.052], [-3.869, 7.738, -0.684], [0.0, 0.0, -0.684], [0.0, 3.869, -0.684], [0.0, 7.738, -0.684], [-3.869, 3.869, -0.684], [-3.869, 9.673, 0.684], [0.0, 1.935, 0.684], [0.0, 5.804, 0.684], [-3.869, 1.935, 0.684], [-3.869, 5.804, 0.684], [-1.935, 5.804, 2.052], [-1.935, 9.673, 2.052], [-5.804, 5.804, 2.052], [1.935, 5.804, 2.052], [-1.935, 1.935, 2.052], [-1.935, 7.738, 3.42], [-5.804, 3.869, 3.42], [1.935, 3.869, 3.42], [1.935, 7.738, 3.42], [-1.935, 3.869, 3.42], [0.0, 3.869, 4.788], [0.0, 7.738, 4.788], [-3.869, 3.869, 4.788], [-3.869, 7.738, 4.788], [0.0, 0.0, 4.788], [-0.014, 5.804, 6.195], [-3.905, 1.938, 6.143], [-3.857, 5.803, 6.153], [-3.92, 9.687, 6.169], [0.019, 1.935, 6.163], [-1.952, 1.956, 7.467], [-5.771, 5.762, 7.524], [-1.979, 9.725, 7.506], [-1.961, 5.863, 7.569], [1.91, 5.768, 7.593], [1.794, 7.797, 8.835], [-1.917, 3.861, 8.84], [-5.717, 3.868, 8.936], [-5.722, 7.624, 8.968], [-2.141, 7.864, 8.909], [-0.002, 3.83, 10.186], [-0.16, 7.824, 10.14], [-3.929, 7.884, 10.555], [-3.383, 3.931, 10.67], [3.078, 7.635, 10.78], [-2.278, 10.18, 10.933], [-5.777, 5.37, 10.896], [0.003, 5.846, 11.228], [-4.459, 9.523, 12.345], [-3.603, 6.063, 12.105], [0.247, 2.59, 12.236], [-0.47, 9.069, 12.183], [-2.056, 1.963, 12.66], [-1.195, 4.721, 13.011], [-4.45, 3.696, 13.041], [1.179, 6.828, 13.125], [-7.436, 4.011, 13.136], [-5.495, 7.455, 13.328], [-2.549, 8.46, 13.365], [-3.344, 5.933, 14.597], [-0.998, 6.702, 14.57], [-5.698, 5.174, 14.636], [-2.546, 3.451, 14.738], [-0.132, 2.69, 14.76], [-0.104, 9.1, 14.723], [2.312, 8.322, 14.795], [0.82, 4.997, 15.044], [-2.229, 10.417, 15.106], [-4.598, 9.724, 15.513], [-2.354, 7.88, 16.349], [-5.331, 6.928, 16.358], [0.652, 7.217, 16.361], [-7.325, 4.562, 16.389], [-4.269, 3.981, 16.496], [-1.421, 4.907, 16.467], [-2.044, 2.014, 16.996], [0.132, 2.96, 17.506], [-0.493, 9.208, 17.48], [2.657, 7.237, 17.882], [1.112, 5.251, 17.853], [-2.644, 10.454, 17.873], [-4.194, 8.474, 17.953], [-0.979, 6.568, 18.358], [-5.636, 5.03, 18.372], [-3.386, 6.038, 18.711], [-1.185, 4.018, 19.413], [-3.943, 3.098, 19.407], [-5.954, 7.304, 19.451], [-2.087, 8.589, 19.442], [0.869, 8.016, 19.485], [-0.245, 1.183, 19.499], [-4.652, 9.842, 20.169], [-6.298, 3.13, 20.534], [0.683, 5.471, 20.504], [-3.84, 7.419, 20.946], [-5.389, 5.427, 21.024], [-1.422, 6.753, 21.009], [-2.966, 4.746, 21.061], [0.208, 2.802, 21.411], [-0.462, 9.042, 21.411], [-2.123, 2.246, 21.867], [-7.64, 4.146, 22.456], [1.183, 7.116, 22.395], [-4.676, 3.559, 22.549], [-0.89, 4.817, 22.508], [-5.661, 8.052, 22.528], [-2.778, 9.029, 22.589]]}}], "notes_on_the_results": {"notes": ["in cells 1, 2 and 3 the two interfaces together are rich in the semiconductor's anions, as the search could choose among a face's endings and add atoms; a real contact with fewer to draw on could have another barrier", "in all of its cells the two crystals have mixed, so the interface isn't abrupt: the barrier there is that of the mixed layer found, and not of the contact's own crystal and face, and the interface energy includes the heat of that reaction, as far as this thin cell and short search let it go", "the search could add or remove atoms at the chemical potentials given, as if from a reservoir, and the interface energy includes what that gained; had the two crystals been their only source, with pure elements left over, the same cells would give 1.90 J/m², or less if those elements reacted in turn"]}, "run_times": ["structure search with the learned potential PET-MAD, 3 runs (138 to 267 atoms): 412 to 1,054 s each on 16 vCPUs (AMD EPYC, Intel Xeon).", "r²SCAN relaxation in our DFT code, 2 runs (138 to 161 atoms): 90 to 519 s each on 16 vCPUs (AMD EPYC, Intel Xeon).", "r²SCAN single point in our DFT code (138 atoms): 533 s on 16 vCPUs (AMD EPYC).", "r²SCAN relaxation in our DFT code (267 atoms): 113 s on 60 vCPUs (Intel Xeon).", "r²SCAN single point in our DFT code (267 atoms): 211 s on 60 vCPUs (AMD EPYC).", "r²SCAN single point in our DFT code (161 atoms): 284 s on 16 vCPUs (AMD EPYC)."]}